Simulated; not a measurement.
{"material": "amorphous TiO₂", "defect": "Eu in place of Ti", "method": "These results are calculated by density functional theory, in the hybrid HSE06 unless a key names another functional. The film is modelled by 6 periodic cells, with no surface, which were chosen from 8 for a low energy and a wide gap. First the learned potential PET-MAD-S 1.6 quenched them from the melt at about 50 K/ps, with springs to keep hot anions from pairing. r²SCAN then aged each by keeping whichever of over 100 local disturbances lowered it, and r²SCAN+rVV10 relaxed it to zero stress. Plain r²SCAN then relaxed its atoms once more. Each site is a random Ti atom of a cell. The film only relaxes about the defect, and isn't melted or annealed with it, so an impurity that was there during growth may be bonded otherwise. Our plane-wave PAW DFT code relaxed each charge at fixed volume and spin, first in r²SCAN (500 eV) from distorted starts and from the neighbouring charges' structures, and then in HSE06 (450 eV) from the best of those, at Γ. Spin–orbit coupling and zero-point motion are left out. Charged cells have Kumagai and Oba's correction, and vertical levels that of Gake et al., both in our own code, with the film's dielectric constants from perturbation theory in r²SCAN, at Γ in one to three of its cells.", "known_error": "In our tests, mostly on vacancies, H and main-group guests in oxides and nitrides, a site's thermodynamic level in HSE06 moved by 0.05 eV in VASP at the same structures (root mean square), by 0.2 in a cell four times as large, and by 0.2 with 60% more starts, which moved a mean of six sites by 0.1. Most hardly moved, and a few by 1 eV or more. Those starts moved HSE06's vertical levels by 0.4 eV, and formation energies in both HSE06 and r²SCAN by 0.2, apart from two sites in Si₃N₄. Where we compared them, HSE06's gaps of such cells lay from about 1.5 eV under measured ones (SiO₂ and AlN) to about 1 over (Nb₂O₅), so whether a level near an edge is in a real film's gap isn't settled.", "check_against_measurements": "In HSE06, eleven vertical levels in amorphous oxides were 0.9 eV from measured absorption, photoemission and detrapping energies (root mean square), which misses our bar of 0.6, though an absorption also has the attraction that these leave out. The error in a change was 1.2 eV, against 2.1 for predicting none. HSE06's thermodynamic levels in two silicate glasses failed against redox potentials in melts: under 80% of pairs were in order, and changes were worse than predicting none. A melt compensates each charge and these cells don't, and the errors follow the defect's charge, by about 1 eV for each unit.", "warnings": ["Where a relaxed state has an unpaired hole on the film's anions, its spin was only tried parallel to the 4f shell's."], "definitions": "A level is the Fermi level at which two relaxed charges are equal in energy, whatever barrier lies between them. A vertical level keeps the atoms of its first charge, and has no attraction between electron and hole. Each method's edges are its own highest filled and lowest empty levels of the same cell with nothing added. They can be tail states, and they and the film's own traps can lie on the miscoordinated atoms that a fast quench leaves. U is the level at which a charge gains an electron less that at which it loses one. It is given only at sites where every carrier is on or beside the defect, and the spin on the Eu changes in both steps with no bond between anions made or broken, so its mean needn't be the difference of the mean levels. A carrier counts as spread if under about half of it lies in a sphere of 15 atoms' volume. So small a cell can't hold a shallow, hydrogen-like state. A state with no unpaired electron is spin-restricted. Each method has its own state of each charge, which is the lowest that it found, except that one with a spread carrier has to be 0.7 eV lower to count, and one with a carrier trapped elsewhere 0.5 eV. Charges that weren't tried can be lower, as the film itself can trap further carriers. A bond is any contact within 0.45 Å of the covalent radii's sum that no third atom bridges at over 80°. Formation energies have the Fermi level at the method's own valence edge, and exchange atoms with distorted bcc Eu and ω-Ti. They leave out what the glass itself gained, where undoing the defect shows a gain. If the Eu held all the change, its formal valence would be the charge plus 4. An atom's spin or share is that in its Voronoi cell.", "charges_tried": ["0", "−1", "−2"], "site": "2 of 6", "place_angstrom": [1.0, 2.9, 0.78], "bonds_of_the_Ti_that_was_there_in_r2scan": "O at 1.77, O at 1.86, O at 1.90, O at 1.93, O at 2.01 Å", "the_host_cells_atoms_by_number_of_bonds_in_r2scan": {"O": {"2": 16, "3": 46, "4": 10}, "Ti": {"5": 8, "6": 26, "7": 2}}, "structure_before_relaxing_made_from_the_r2scan_host": {"lattice_angstrom": [[10.793, -0.065, -0.27], [-0.067, 10.968, -0.284], [-0.276, -0.288, 10.715]], "positions_angstrom": {"O1": [7.68, 6.9, 1.8], "O2": [7.91, 8.21, 5.47], "O3": [10.62, 1.47, -0.19], "O4": [2.48, 8.18, 9.56], "O5": [7.06, 0.1, 5.81], "O6": [9.34, 9.24, 10.44], "O7": [0.48, 2.34, 2.52], "O8": [8.64, 2.74, 4.87], "O9": [9.69, 10.28, 5.7], "O10": [10.11, 0.92, 4.14], "O11": [2.57, 9.88, 7.36], "O12": [8.84, 8.46, 7.78], "O13": [8.07, 4.98, 10.7], "O14": [4.33, 8.24, 6.93], "O15": [4.32, 9.82, 9.29], "O16": [4.97, 2.05, 4.67], "O17": [9.86, 8.01, 3.84], "O18": [8.25, 10.81, 8.24], "O19": [2.88, 0.3, 4.16], "O20": [3.62, 3.24, 7.32], "O21": [2.43, 6.11, 8.13], "O22": [8.29, 9.58, 2.93], "O23": [10.29, 6.23, 5.7], "O24": [3.7, 8.66, 4.06], "O25": [3.19, 6.56, 1.28], "O26": [7.42, 1.4, 3.32], "O27": [0.3, 3.58, 5.52], "O28": [8.16, 3.48, 1.76], "O29": [2.38, 2.29, 10.95], "O30": [8.43, 4.74, 6.47], "O31": [6.6, 2.62, 6.76], "O32": [1.12, 6.57, 0.01], "O33": [5.7, 4.17, 8.3], "O34": [7.05, 7.51, 9.61], "O35": [1.03, 5.68, 3.93], "O36": [1.36, 1.11, 6.26], "O37": [6.39, 9.19, 7.71], "O38": [5.96, 7.65, 3.84], "O39": [5.81, 10.2, 2.46], "O40": [5.01, 2.38, 9.98], "O41": [9.69, 2.17, 7.36], "O42": [9.18, 0.67, 1.75], "O43": [7.97, 2.4, 9.58], "O44": [7.0, 10.34, -0.1], "O45": [4.77, 6.48, 9.31], "O46": [5.75, 0.61, 8.55], "O47": [2.72, 3.16, 4.46], "O48": [0.59, 8.34, 7.14], "O49": [8.39, 5.83, 3.86], "O50": [1.73, 4.38, 1.92], "O51": [5.93, 4.85, 0.42], "O52": [4.22, 0.58, 0.74], "O53": [0.42, 10.17, 2.49], "O54": [2.4, 7.18, 5.72], "O55": [1.58, -0.3, 0.36], "O56": [0.13, 0.1, 8.54], "O57": [4.55, 3.57, 2.22], "O58": [5.46, 7.79, 1.02], "O59": [10.3, 5.99, 1.4], "O60": [1.02, 9.45, 4.84], "O61": [9.71, 6.04, 8.53], "O62": [3.93, 5.65, 4.1], "O63": [3.25, 9.34, 1.69], "O64": [4.84, 5.87, 6.65], "O65": [3.21, 4.57, 9.9], "O66": [4.19, 0.79, 6.79], "O67": [9.92, 4.03, 3.16], "O68": [1.45, 7.81, 3.03], "O69": [10.62, 3.69, 10.07], "O70": [6.11, 4.32, 4.86], "O71": [7.11, 6.44, 7.26], "O72": [6.73, 1.64, 0.95], "Ti73": [6.8, 1.71, 5.08], "Ti74": [9.37, 1.26, 8.88], "Ti75": [3.12, 1.49, 5.43], "Ti76": [2.88, 6.72, -0.52], "Ti77": [0.69, 7.38, 4.84], "Ti78": [9.46, 4.66, 4.98], "Ti79": [4.55, 10.14, 7.52], "Ti80": [5.34, 11.38, 10.14], "Ti81": [0.75, 10.3, 6.89], "Ti82": [3.88, 4.9, 8.06], "Ti83": [4.17, 7.09, 5.09], "Ti84": [10.0, 9.93, 3.7], "Ti85": [7.85, 7.73, 3.62], "Ti86": [5.73, 7.37, 8.01], "Ti87": [4.15, 3.65, 0.41], "Ti88": [9.19, 2.19, 3.0], "Ti89": [4.51, 3.84, 3.96], "Ti90": [1.5, 6.31, 1.97], "Ti91": [8.02, 9.75, 6.44], "Ti92": [6.54, 4.63, 6.6], "Ti93": [3.15, 10.07, -0.01], "Ti94": [9.02, 6.75, 7.08], "Ti95": [10.62, 10.78, 0.53], "Ti96": [1.13, 3.84, 3.64], "Ti97": [7.22, 3.37, 0.14], "Ti98": [9.9, 5.3, 10.18], "Ti99": [4.94, 8.68, 2.54], "Ti100": [7.38, 0.04, 2.01], "Ti101": [5.18, 2.3, 7.91], "Ti102": [2.29, 7.95, 7.55], "Ti103": [6.54, 6.63, 0.21], "Ti104": [10.45, 1.89, 5.76], "Ti105": [2.18, 9.62, 3.31], "Ti106": [7.88, 9.18, 9.34], "Ti107": [8.73, 5.3, 2.02], "Eu108": [1.0, 2.9, 0.78]}}, "gap_in_hse06_ev": 4.27, "gap_in_r2scan_ev": 3.01, "levels": [{"charges": "0/−1", "above_valence_edge_in_hse06_ev": 1.09, "below_conduction_edge_in_hse06_ev": 3.18, "above_valence_edge_in_r2scan_ev": 0.43, "notes_on_hse06": ["Here the spin changes on the atoms beside the Eu, and hardly on the Eu itself."]}, {"charges": "−1/−2", "above_valence_edge_in_hse06_ev": 3.18, "below_conduction_edge_in_hse06_ev": 1.09, "above_valence_edge_in_r2scan_ev": 2.0}], "vertical_levels": [{"from_charge": "0", "to_charge": "−1", "above_valence_edge_in_hse06_ev": 2.95, "below_conduction_edge_in_hse06_ev": 1.32}, {"from_charge": "−2", "to_charge": "−1", "above_valence_edge_in_hse06_ev": 1.88, "below_conduction_edge_in_hse06_ev": 2.39}], "states_in_hse06": [{"charge": "0", "unpaired_electrons": 7, "carriers": "on or beside the defect", "lowest_of_the_charges_tried_at_fermi_levels": "below 1.09 eV", "formation_energy_in_r2scan_ev": 3.14, "bonds_of_the_added_Eu": "O at 2.22, O at 2.24, O at 2.25, O at 2.26, O at 2.41, O at 2.48 Å", "atoms_with_most_spin": [{"atom": "Eu108", "spin": 6.01}, {"atom": "O29", "spin": 0.76, "from_the_added_atom_angstrom": 2.2, "bonds": "Ti at 1.87, Eu at 2.22 Å"}, {"atom": "O65", "spin": 0.18, "from_the_added_atom_angstrom": 3.5, "bonds": "Ti at 1.92, Ti at 1.97, Ti at 2.00 Å"}], "other_minima": [{"uncorrected_energy_over_this_in_hse06_ev": -0.26, "unpaired_electrons": 7, "carriers": "some trapped elsewhere in the film"}, {"uncorrected_energy_over_this_in_hse06_ev": 0.24, "unpaired_electrons": 7}, {"uncorrected_energy_over_this_in_hse06_ev": 0.55, "unpaired_electrons": 7}], "unpaired_electrons_tried_in_either_method": [7], "starts": {"HSE06": 5, "r²SCAN": 21}, "largest_force_ev_per_angstrom": 0.029, "relaxed_positions_of_atoms_that_moved_over_0.15_angstrom": {"O3": [10.33, 1.31, -0.2], "O4": [2.37, 8.28, 9.63], "O7": [0.55, 2.3, 2.67], "O25": [3.31, 6.37, 1.24], "O29": [3.24, 2.78, 10.93], "O38": [6.04, 7.72, 3.71], "O40": [5.37, 2.38, 9.83], "O48": [0.55, 8.43, 7.33], "O50": [2.02, 4.34, 2.03], "O51": [5.88, 5.01, 0.54], "O52": [4.12, 0.74, 0.67], "O54": [2.26, 7.19, 5.78], "O55": [1.58, 0.03, 0.51], "O57": [4.75, 3.68, 2.47], "O59": [10.37, 5.77, 1.34], "O69": [10.66, 3.6, 9.89], "Ti77": [0.64, 7.31, 4.69], "Ti83": [3.98, 7.1, 5.21], "Ti87": [4.12, 4.64, 1.03], "Ti89": [4.52, 3.84, 4.17], "Ti98": [9.95, 5.13, 10.11], "Ti103": [6.62, 6.76, 0.25], "Eu108": [1.41, 2.5, 0.59]}}, {"charge": "−1", "unpaired_electrons": 6, "carriers": "on or beside the defect", "lowest_of_the_charges_tried_at_fermi_levels": "above 1.09 eV and below 3.18 eV", "formation_energy_in_r2scan_ev": 3.56, "correction_included_in_hse06_ev": -0.21, "bonds_of_the_added_Eu": "O at 2.20, O at 2.25, O at 2.26, O at 2.30, O at 2.31, O at 2.42 Å", "atoms_with_most_spin": [{"atom": "Eu108", "spin": 6.0}], "other_minima": [{"uncorrected_energy_over_this_in_hse06_ev": 0.16, "unpaired_electrons": 6}], "unpaired_electrons_tried_in_either_method": [6], "starts": {"HSE06": 2, "r²SCAN": 21}, "largest_force_ev_per_angstrom": 0.014, "relaxed_positions_of_atoms_that_moved_over_0.15_angstrom": {"O1": [7.88, 6.91, 1.68], "O2": [7.83, 8.32, 5.35], "O3": [10.22, 1.38, -0.24], "O7": [0.46, 2.2, 2.61], "O11": [2.43, 9.81, 7.35], "O12": [8.71, 8.49, 7.7], "O13": [8.23, 4.78, 10.67], "O14": [4.23, 8.26, 7.06], "O15": [3.63, 10.58, 9.31], "O19": [2.84, 0.21, 3.95], "O20": [4.04, 3.19, 7.53], "O25": [3.43, 6.1, 1.21], "O29": [3.28, 2.25, 11.05], "O31": [6.76, 2.8, 6.72], "O32": [1.27, 6.5, 0.06], "O33": [5.97, 4.5, 8.33], "O35": [0.99, 5.55, 3.85], "O37": [6.16, 9.26, 7.96], "O38": [6.04, 7.59, 3.64], "O39": [5.83, 10.19, 2.64], "O40": [5.26, 2.9, 10.09], "O42": [9.03, 0.6, 1.8], "O43": [7.71, 2.43, 9.33], "O44": [7.13, 10.14, 0.04], "O46": [5.44, 0.84, 8.69], "O48": [0.47, 8.37, 7.43], "O50": [1.94, 4.19, 1.98], "O51": [6.05, 5.08, 0.63], "O52": [4.34, 0.26, 1.18], "O54": [2.21, 7.17, 5.84], "O55": [1.57, 0.1, 0.62], "O57": [4.72, 3.72, 2.43], "O58": [5.48, 7.95, 1.0], "O59": [10.46, 5.73, 1.34], "O60": [1.01, 9.29, 4.8], "O62": [3.79, 5.66, 4.26], "O63": [3.16, 9.12, 1.71], "O66": [4.18, 0.27, 6.46], "O68": [1.52, 7.63, 2.93], "O69": [10.7, 3.64, 9.76], "O71": [7.11, 6.61, 7.11], "O72": [6.57, 1.59, 0.81], "Ti74": [9.22, 1.27, 8.8], "Ti75": [3.18, 1.27, 5.28], "Ti77": [0.67, 7.23, 4.65], "Ti79": [4.37, 10.23, 7.6], "Ti80": [4.61, 12.0, 10.28], "Ti82": [4.04, 4.91, 8.17], "Ti83": [3.93, 7.09, 5.26], "Ti87": [4.34, 4.26, 0.7], "Ti89": [4.47, 3.87, 4.13], "Ti90": [1.61, 6.07, 1.96], "Ti92": [6.62, 4.81, 6.55], "Ti93": [3.04, 10.14, 0.14], "Ti95": [10.42, 10.78, 0.55], "Ti96": [1.12, 3.61, 3.58], "Ti98": [10.05, 5.17, 10.1], "Ti100": [7.14, 0.14, 1.89], "Ti101": [5.69, 2.57, 8.17], "Ti102": [2.17, 7.97, 7.69], "Ti103": [6.61, 6.85, 0.29], "Eu108": [1.36, 2.5, 0.52]}}, {"charge": "−2", "unpaired_electrons": 7, "carriers": "on or beside the defect", "lowest_of_the_charges_tried_at_fermi_levels": "above 3.18 eV", "formation_energy_in_r2scan_ev": 5.56, "correction_included_in_hse06_ev": -0.36, "bonds_of_the_added_Eu": "O at 2.38, O at 2.41, O at 2.48, O at 2.49, O at 2.79, O at 2.86, O at 2.99, O at 3.05 Å", "atoms_with_most_spin": [{"atom": "Eu108", "spin": 6.91}], "other_minima": [{"uncorrected_energy_over_this_in_hse06_ev": 0.34, "unpaired_electrons": 7}], "unpaired_electrons_tried_in_either_method": [7], "starts": {"HSE06": 3, "r²SCAN": 21}, "largest_force_ev_per_angstrom": 0.033, "relaxed_positions_of_atoms_that_moved_over_0.15_angstrom": {"O3": [10.24, 1.5, -0.39], "O5": [7.17, 0.18, 5.9], "O6": [9.43, 9.44, 10.36], "O7": [0.35, 2.14, 2.72], "O10": [9.95, 0.8, 4.22], "O11": [2.52, 9.68, 7.17], "O12": [8.67, 8.53, 7.78], "O15": [3.27, 10.9, 9.15], "O17": [9.89, 7.88, 3.74], "O19": [2.84, 0.19, 3.95], "O20": [3.97, 3.13, 7.63], "O22": [8.28, 9.48, 3.05], "O25": [3.34, 6.14, 1.16], "O28": [8.01, 3.5, 1.85], "O29": [3.13, 2.14, 11.15], "O30": [8.44, 4.9, 6.42], "O31": [6.73, 2.77, 6.78], "O33": [5.93, 4.49, 8.35], "O35": [1.0, 5.53, 3.81], "O37": [6.04, 9.3, 8.18], "O39": [5.8, 10.27, 2.72], "O40": [5.08, 2.94, 10.14], "O41": [9.83, 2.02, 7.4], "O42": [8.97, 0.71, 1.76], "O43": [7.51, 2.55, 9.4], "O44": [7.18, 10.18, 0.13], "O46": [5.42, 0.82, 8.79], "O47": [2.72, 3.0, 4.44], "O48": [0.5, 8.28, 7.33], "O50": [2.01, 4.2, 1.94], "O51": [5.88, 5.1, 0.68], "O52": [4.57, -0.04, 0.93], "O55": [1.59, 0.06, 0.58], "O56": [0.43, -0.02, 8.57], "O57": [4.75, 3.65, 2.42], "O59": [10.41, 5.71, 1.31], "O60": [0.99, 9.28, 4.74], "O61": [9.6, 6.18, 8.51], "O63": [3.13, 9.17, 1.66], "O65": [3.04, 4.49, 9.82], "O66": [4.23, 0.31, 6.49], "O68": [1.49, 7.64, 2.87], "O69": [10.48, 3.73, 9.59], "O71": [7.03, 6.61, 7.15], "O72": [6.47, 1.7, 0.86], "Ti74": [8.93, 1.49, 8.89], "Ti75": [3.18, 1.28, 5.25], "Ti77": [0.69, 7.19, 4.61], "Ti79": [4.32, 10.26, 7.62], "Ti80": [4.48, 12.03, 10.26], "Ti82": [4.04, 4.91, 8.16], "Ti87": [4.03, 4.17, 0.76], "Ti90": [1.54, 6.04, 1.92], "Ti92": [6.58, 4.78, 6.57], "Ti93": [2.99, 10.1, -0.01], "Ti95": [10.47, 11.02, 0.52], "Ti96": [1.13, 3.54, 3.44], "Ti97": [7.08, 3.61, 0.25], "Ti100": [7.04, 0.27, 1.89], "Ti101": [5.65, 2.56, 8.25], "Ti103": [6.6, 6.8, 0.36], "Ti105": [2.05, 9.5, 3.17], "Ti106": [7.78, 9.27, 9.44], "Eu108": [1.62, 2.26, -1.13]}}]}